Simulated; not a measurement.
{"film": "amorphous In–Zn oxide (In:Zn = 1:5)", "defect": "one added H", "method": "Plane-wave PAW DFT in VASP 6.6.1, with the potentials In_d, Ga_d_GW, Zn, O and H, at 450 eV, in a periodic amorphous cell of about 72 metal atoms, made self-consistent at the one k-point (¼, ¼, ¼). Each run begins with a rough one in PBEsol, which in a charged cell gives a BRMIX warning, as it starts from neutral atoms. Every run is a single point at a structure that r²SCAN relaxed in our DFT code, in a cell that a learned potential had quenched. A defect's structure is a minimum from a search about one site. It needn't be the lowest there, nor its charge the stable one. The cell has one defect for about 100 O, and a uniform background cancels any charge. Its O are matched to the perfect film's by the least movement, which also names any vacant site, and a distance from the defect is from the nearest of that site and its H. r²SCAN and LAK are meta-GGAs, and HSE06 is a screened hybrid. A quadrupole coupling, as NMR sees it, is C_Q = eQV_zz/h, where V_zz is the largest principal value in size of the electric field gradient at the nucleus, with the atoms at rest and no spin. η is that tensor's asymmetry, from 0 to 1, and near 1 the sign of C_Q means little. Q is 2.85783 for ²H, −25.58 for ¹⁷O, 772 for ¹¹⁵In, 107 for ⁷¹Ga and 122 for ⁶⁷Zn, in mb (Pyykkö, Mol. Phys. 116, 1328, 2018), the last good to 8%. The cores are frozen, so their polarisation is left out. The atoms described are any H, any hydroxyl's O, the nearest metal to any H on metal and, where electrons are trapped, the nearby metal or pair of metals whose spheres gain most s electrons in r²SCAN. Beside an H, those must also match the metals that hold the electrons in our DFT code. If that leaves no O or no metal, the most changed one is added, which is that within 4 Å whose 1s level the defect moves most, up or down. In, Ga and Zn count as bonded to O within 2.65, 2.35 and 2.5 Å, and to H within 2.45, 2.2 and 2.25, and H to O within 1.3. Sites with no such form, which can be most of them, give no value. Two sites that lead to one form count once, and a quantity is over those that have it in all its methods.", "film's_making": "The film is modelled by 6 cubic, periodic and stoichiometric cells of 150 atoms, with no surface and no hydrogen of their own. A learned potential cooled each from a melt, at 30 K/ps from 1,900 to 700 K, at no pressure. Most compositions were cooled more slowly, but those like this one then tend to crystallise. 2 more of this film's cells were dropped for beginning to crystallise. r²SCAN relaxed the cells to zero pressure, though a cube keeps a shear stress of about 1 GPa, and aged them: it put a vacancy (neutral, and +2) or a proton at each O, or a hydride beside each metal atom, relaxed, undid that and relaxed again, and kept any form that was over 0.04 eV lower with no O–O or metal–metal bond. A wider search can still find lower ones. A sputtered or ALD film isn't made so, and its structure may differ.", "known_errors": "Against PySCF's r²SCAN with all electrons in 11 small molecules, the gradients at In, Ga and Zn were on average 10 to 12% too small with the usual potentials, and 2 to 4% with semicore ones, which free the next s and p shells. With either they were about 4% too small at O, and 3% too large at H. In four cells of amorphous InGaZnO₄, semicore potentials raised In's by 10%, Ga's by 9% and Zn's by 4%. No value here is corrected for that. In five defects' cells with the usual potentials, a cutoff of 600 eV or four k-points moved an element's in r²SCAN by under 1% on average. No larger cell was tried, and no second code has repeated a film.", "lab_check": "Against seven measured couplings of Zn, Ga and O in crystalline oxides and hydroxides, r²SCAN's median miss was 20%, which misses our bar of 15%, LAK's 20% and HSE06's 18%. r²SCAN's were 20 to 26% too small at three Ga, 43% at the one Zn, and up to 17% too large at three O. With semicore potentials, which we tried afterwards, its median miss was 18%. We found none at In or H, or in a film.", "summary_of": "Quadrupole couplings", "density_g/cm³": 5.92, "cells": 6, "the size of ²H's C_Q at a hydroxyl's H at charge +1, in MHz": {"values": 27, "how_many_of_those_are_of_a_form_that": {"leaves a lasting rearrangement of the film": 12, "lies over another that a wider search found at its site": 8}, "mean": {"r²SCAN": 0.224, "LAK": 0.222, "HSE06": 0.224}, "standard_deviation": {"r²SCAN": 0.056, "LAK": 0.058, "HSE06": 0.057}, "least": {"r²SCAN": 0.129, "LAK": 0.123, "HSE06": 0.128}, "most": {"r²SCAN": 0.306, "LAK": 0.307, "HSE06": 0.31}, "mean_by_the_atom's_neighbours,_or_for_a_hydroxyl's_H_by_its_O's": {"InZn2 (6 values)": {"r²SCAN": 0.218, "LAK": 0.216, "HSE06": 0.218}, "Zn3 (19 values)": {"r²SCAN": 0.228, "LAK": 0.226, "HSE06": 0.228}}}, "the size of ²H's C_Q at a hydroxyl's H at charge −1 (with two electrons trapped on metals), in MHz": {"values": 24, "how_many_of_those_are_of_a_form_that": {"is of a sort that in HSE06 is almost never as stable as charge +1, except in Ga-rich films with no In": 24, "is shallow in r²SCAN, and may ionise in a larger cell": 19, "leaves a lasting rearrangement of the film": 11, "lies over another that a wider search found at its site": 5}, "mean": {"r²SCAN": 0.22, "LAK": 0.218, "HSE06": 0.221}, "standard_deviation": {"r²SCAN": 0.046, "LAK": 0.048, "HSE06": 0.047}, "least": {"r²SCAN": 0.145, "LAK": 0.14, "HSE06": 0.145}, "most": {"r²SCAN": 0.3, "LAK": 0.301, "HSE06": 0.302}, "mean_by_the_atom's_neighbours,_or_for_a_hydroxyl's_H_by_its_O's": {"InZn2 (8 values)": {"r²SCAN": 0.21, "LAK": 0.207, "HSE06": 0.21}, "Zn2 (3 values)": {"r²SCAN": 0.217, "LAK": 0.215, "HSE06": 0.217}, "Zn3 (11 values)": {"r²SCAN": 0.229, "LAK": 0.227, "HSE06": 0.23}}}, "the size of ²H's C_Q at an H on metal at charge −1, in MHz": {"values": 24, "how_many_of_those_are_of_a_form_that": {"is of a sort that usually isn't the lowest at this charge": 24, "lies over another that a wider search found at its site": 1, "leaves a lasting rearrangement of the film": 6, "relaxes to another structure in HSE06": 1}, "mean": {"r²SCAN": 0.058, "LAK": 0.059, "HSE06": 0.06}, "standard_deviation": {"r²SCAN": 0.01, "LAK": 0.01, "HSE06": 0.01}, "least": {"r²SCAN": 0.045, "LAK": 0.046, "HSE06": 0.046}, "most": {"r²SCAN": 0.077, "LAK": 0.079, "HSE06": 0.081}, "mean_by_the_atom's_neighbours,_or_for_a_hydroxyl's_H_by_its_O's": {"InZn (4 values)": {"r²SCAN": 0.058, "LAK": 0.06, "HSE06": 0.06}, "Zn2 (12 values)": {"r²SCAN": 0.058, "LAK": 0.06, "HSE06": 0.06}, "Zn3 (6 values)": {"r²SCAN": 0.055, "LAK": 0.057, "HSE06": 0.057}}}, "the size of ¹¹⁵In's C_Q at a metal with a share of the trapped electrons at charge −1 (with two electrons trapped on metals), in MHz": {"values": 14, "how_many_of_those_are_of_a_form_that": {"is of a sort that in HSE06 is almost never as stable as charge +1, except in Ga-rich films with no In": 14, "is shallow in r²SCAN, and may ionise in a larger cell": 12, "leaves a lasting rearrangement of the film": 8, "lies over another that a wider search found at its site": 2}, "mean": {"r²SCAN": 262, "LAK": 274, "HSE06": 285}, "standard_deviation": {"r²SCAN": 98, "LAK": 97, "HSE06": 102}, "most": {"r²SCAN": 408, "LAK": 416, "HSE06": 432}, "mean_by_the_atom's_neighbours,_or_for_a_hydroxyl's_H_by_its_O's": {"3 O (7 values)": {"r²SCAN": 322, "LAK": 333, "HSE06": 347}, "4 O (6 values)": {"r²SCAN": 198, "LAK": 210, "HSE06": 218}}}, "the size of ¹⁷O's C_Q at a hydroxyl's O at charge +1, in MHz": {"values": 27, "how_many_of_those_are_of_a_form_that": {"leaves a lasting rearrangement of the film": 12, "lies over another that a wider search found at its site": 8}, "mean": {"r²SCAN": 4.83, "LAK": 5.11, "HSE06": 4.88}, "standard_deviation": {"r²SCAN": 1.34, "LAK": 1.38, "HSE06": 1.35}, "least": {"r²SCAN": 2.77, "LAK": 2.94, "HSE06": 2.86}, "most": {"r²SCAN": 7.12, "LAK": 7.59, "HSE06": 7.19}, "mean_by_the_atom's_neighbours,_or_for_a_hydroxyl's_H_by_its_O's": {"InZn2 (6 values)": {"r²SCAN": 4.49, "LAK": 4.78, "HSE06": 4.53}, "Zn3 (19 values)": {"r²SCAN": 4.95, "LAK": 5.24, "HSE06": 5.01}}}, "the size of ¹⁷O's C_Q at a hydroxyl's O at charge −1 (with two electrons trapped on metals), in MHz": {"values": 24, "how_many_of_those_are_of_a_form_that": {"is of a sort that in HSE06 is almost never as stable as charge +1, except in Ga-rich films with no In": 24, "is shallow in r²SCAN, and may ionise in a larger cell": 19, "leaves a lasting rearrangement of the film": 11, "lies over another that a wider search found at its site": 5}, "mean": {"r²SCAN": 4.93, "LAK": 5.21, "HSE06": 4.98}, "standard_deviation": {"r²SCAN": 1.1, "LAK": 1.12, "HSE06": 1.11}, "least": {"LAK": 3.31}, "most": {"r²SCAN": 6.98, "LAK": 7.35, "HSE06": 7.04}, "mean_by_the_atom's_neighbours,_or_for_a_hydroxyl's_H_by_its_O's": {"InZn2 (8 values)": {"r²SCAN": 4.41, "LAK": 4.77, "HSE06": 4.44}, "Zn2 (3 values)": {"r²SCAN": 5.39, "LAK": 5.62, "HSE06": 5.48}, "Zn3 (11 values)": {"r²SCAN": 5.09, "LAK": 5.36, "HSE06": 5.13}}}, "the size of ¹⁷O's C_Q at the most changed O within 4 Å at charge −1, in MHz": {"values": 24, "how_many_of_those_are_of_a_form_that": {"is of a sort that usually isn't the lowest at this charge": 24, "lies over another that a wider search found at its site": 1, "leaves a lasting rearrangement of the film": 6, "relaxes to another structure in HSE06": 1}, "mean": {"r²SCAN": 2.67, "LAK": 2.57, "HSE06": 2.76}, "standard_deviation": {"r²SCAN": 0.98, "LAK": 0.9, "HSE06": 1.02}, "least": {"r²SCAN": 1.42, "LAK": 1.34, "HSE06": 1.38}, "most": {"r²SCAN": 5.5, "LAK": 5.13, "HSE06": 5.74}, "mean_by_the_atom's_neighbours,_or_for_a_hydroxyl's_H_by_its_O's": {"InZn2 (3 values)": {"r²SCAN": 2.87, "LAK": 2.75, "HSE06": 2.99}, "InZn3 (8 values)": {"r²SCAN": 2.6, "LAK": 2.49, "HSE06": 2.68}, "Zn4 (7 values)": {"r²SCAN": 2.62, "LAK": 2.55, "HSE06": 2.69}}}, "the size of ⁶⁷Zn's C_Q at a metal with a share of the trapped electrons at charge −1 (with two electrons trapped on metals), in MHz": {"values": 30, "how_many_of_those_are_of_a_form_that": {"is of a sort that in HSE06 is almost never as stable as charge +1, except in Ga-rich films with no In": 30, "is shallow in r²SCAN, and may ionise in a larger cell": 25, "leaves a lasting rearrangement of the film": 11, "lies over another that a wider search found at its site": 6}, "mean": {"r²SCAN": 22.4, "LAK": 22.9, "HSE06": 23.2}, "standard_deviation": {"r²SCAN": 11.9, "LAK": 12.1, "HSE06": 12.2}, "least": {"r²SCAN": 7.5, "LAK": 7.8, "HSE06": 7.8}, "most": {"r²SCAN": 44.4, "HSE06": 45.9}, "mean_by_the_atom's_neighbours,_or_for_a_hydroxyl's_H_by_its_O's": {"2 O (6 values)": {"r²SCAN": 41.9, "LAK": 42.9, "HSE06": 43.2}, "3 O (24 values)": {"r²SCAN": 17.6, "LAK": 18.0, "HSE06": 18.2}}}, "the size of ⁶⁷Zn's C_Q at the most changed metal within 4 Å at charge +1, in MHz": {"values": 25, "how_many_of_those_are_of_a_form_that": {"leaves a lasting rearrangement of the film": 11, "lies over another that a wider search found at its site": 7}, "mean": {"r²SCAN": 25.4, "LAK": 25.9, "HSE06": 26.1}, "standard_deviation": {"r²SCAN": 14.2, "LAK": 14.4, "HSE06": 14.4}, "least": {"r²SCAN": 11.3, "LAK": 11.5, "HSE06": 11.9}, "most": {"r²SCAN": 58.0, "LAK": 59.0, "HSE06": 58.8}, "mean_by_the_atom's_neighbours,_or_for_a_hydroxyl's_H_by_its_O's": {"3 O (3 values)": {"r²SCAN": 54.8, "LAK": 55.7, "HSE06": 55.7}, "4 O (21 values)": {"r²SCAN": 21.1, "LAK": 21.5, "HSE06": 21.7}}}, "the size of ⁶⁷Zn's C_Q at the nearest metal to an H on metal at charge −1, in MHz": {"values": 22, "how_many_of_those_are_of_a_form_that": {"is of a sort that usually isn't the lowest at this charge": 22, "lies over another that a wider search found at its site": 1, "leaves a lasting rearrangement of the film": 5, "relaxes to another structure in HSE06": 1}, "mean": {"r²SCAN": 19.5, "LAK": 19.9, "HSE06": 20.3}, "standard_deviation": {"r²SCAN": 6.7, "LAK": 6.9, "HSE06": 6.9}, "least": {"r²SCAN": 7.9, "LAK": 8.1, "HSE06": 8.2}, "most": {"r²SCAN": 30.7, "LAK": 31.3, "HSE06": 31.4}, "mean_by_the_atom's_neighbours,_or_for_a_hydroxyl's_H_by_its_O's": {"3 O and 1 H (19 values)": {"r²SCAN": 18.7, "LAK": 19.0, "HSE06": 19.3}, "4 O and 1 H (3 values)": {"r²SCAN": 25.1, "LAK": 25.8, "HSE06": 26.1}}}}